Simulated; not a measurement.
{"formula": "Y3Ir2PdSn3", "space_group": "P-62m", "property": "Bader charges", "method": {"name": "r²SCAN, with Bader's analysis of the density", "program": "our DFT code", "known_error": "In our tests on over 100 crystals, our DFT code's and VASP's mean charges of an element differed by 0.01 e in the median, and by about 0.3 e at most, in perchlorates, where our DFT code's match a calculation with all the electrons."}, "notes": ["A Bader charge is not an oxidation state: in a salt it's usually smaller, and in an alloy it also counts how the atoms share the space.", "Our own script averages the atoms' charges, and gives any maximum of the density on a bond between two like atoms of a non-metal or metalloid to those atoms.", "Electrons between the atoms, as in an electride, count as an atom's unless the density has a maximum there.", "The values leave out spin–orbit coupling."], "structure": {"cell": {"a": 7.567, "c": 3.848}, "sites": [["Y", "3f", 0.4062, 0, 0], ["Ir", "2d", "1/3", "2/3", 0.5], ["Pd", "1a", 0, 0, 0], ["Sn", "3g", 0.733, 0, 0.5]], "relaxed_in": "r²SCAN", "starting_structure": "a calculated one from the Open Quantum Materials Database"}, "values": {"mean_charges_e": {"Y": 1.71, "Ir": -1.85, "Pd": -1.1, "Sn": -0.1}, "mean_basin_volumes_Å3": {"Y": 14.8, "Ir": 27.8, "Pd": 21.4, "Sn": 23.1}}, "ground_state": {"method": "r²SCAN", "program": "our DFT code", "energy_above_hull_meV_per_atom": 21, "magnetic_order": "none"}, "run_times": {"this_property": ["Our DFT code, r²SCAN single point with Bader charges (9 atoms, 637 k-points): 30 s on 4 vCPUs (AMD EPYC)."]}}